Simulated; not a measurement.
{"formula": "Y2O2S", "space_group": "P-3m1", "property": "band gap under pressure", "method": {"name": "r²SCAN, from cells of slightly less and more volume with the shape and atoms relaxed, at 0 K", "program": "dft", "known_error": "In our tests of r²SCAN on nine mostly stiff crystals without moments, the gap's dE/d ln V was on average 1.0 eV from the measured one and its dE/dP 7 meV per GPa, though a soft crystal's error per GPa can be many times that."}, "notes": ["The remaining notes are on the crystal's structure and ground state.", "The gap in r²SCAN is typically 20 to 30% too narrow, by our tests."], "values": {"gap_slope_with_pressure_meV_per_GPa": 19.7, "gap_slope_with_log_volume_eV": -2.49, "least_direct_gap_slope_with_log_volume_eV": -2.91, "hydrostatic_bulk_modulus_GPa": 127}, "structure": {"cell": {"a": 3.792, "c": 6.6}, "sites": [["Y", "2d", "1/3", "2/3", 0.2831], ["O", "2d", "1/3", "2/3", 0.6292], ["S", "1a", 0, 0, 0]], "relaxed_in": "r²SCAN", "starting_structure": "a calculated one from the Materials Project"}, "ground_state": {"method": "r²SCAN", "program": "dft", "energy_above_hull_meV_per_atom": 0, "band_gap_eV": 3.41, "magnetic_order": "none"}, "notes_on_the_results": {"notes": ["With 2% less and more volume (steps of 0.02 in ln V), and the shape and atoms relaxed, the pressure changes by +2.64 and −2.42 GPa, which is a bulk modulus of 127 GPa. Each 1% of volume changes a by 0.32% and c by 0.35%.", "The r²SCAN gap changes by +48 meV when squeezed and by −52 meV when stretched, so dE/d ln V is −2.49 eV and dE/dP is 19.7 meV per GPa.", "The least direct gap changes by +55 meV when squeezed and by −61 meV when stretched, so its dE/d ln V is −2.91 eV and its dE/dP is 23.0 meV per GPa."]}, "run_times": {"this_property": ["r²SCAN relaxation in a fixed cell, 5 runs (5 atoms, 576 k-points): from 8 s (4 steps) to 14 s (3 steps) on 4 vCPUs (AMD EPYC), summing to 49 s.", "r²SCAN single point with band energies, 3 runs (5 atoms, 144 k-points): from 4 s to 6 s (both of those: bands at 39 k-points) on 4 vCPUs (AMD EPYC), summing to 15 s.", "Together these used 4.3 vCPU-minutes."]}}